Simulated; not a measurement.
{"formula": "Ba2CoRhO6", "space_group": "I4/mmm", "property": "a calculation that gave no result", "of": {"calculation": "a sum over the Fermi surface"}, "method": {"name": "a sum over the Fermi surface, for the crystal as relaxed in r²SCAN+U (U = 2.3 eV on Co)", "program": "dft"}, "notes": ["The remaining notes are on the crystal's structure and ground state.", "r²SCAN+U can choose the wrong magnetic order, or give one to a crystal that really has none."], "caution": "The crystal's structure or ground state is in some doubt; see the notes after the results.", "structure": {"cell": {"a": 5.738, "c": 7.797}, "sites": [["Ba", "4d", 0, 0.5, 0.25], ["Co", "2a", 0, 0, 0], ["Rh", "2b", 0, 0, 0.5], ["O", "4e", 0, 0, 0.2438], ["O", "8h", 0.2586, 0.2586, 0]], "relaxed_in": "r²SCAN+U (U = 2.3 eV on Co)", "starting_structure": "a calculated one from the Alexandria database"}, "ground_state": {"method": "r²SCAN+U", "program": "dft", "energy_above_hull_meV_per_atom": 29, "magnetic_order": "ferromagnetic", "kind_of_order_is_decided_in_this_method": false}, "notes_on_the_results": {"notes": ["The sums over the Fermi surface didn't settle. Its pockets are too small for the densest k-meshes that were used.", "The remaining notes are on the crystal's structure and ground state.", "The Co and Rh ions lie on a symmetry axis and, by a rough count from the net moment, may have their d level partly filled, and no run started from a Jahn–Teller distortion that alternates from ion to ion. So r²SCAN+U could have missed a gap that needs such a distortion, or an order of the orbitals or charges.", "The crystal comes out as a metal with its U, which suits insulators: a U favours moments, and an order of charges or orbitals that would open a gap can be missed.", "The ground state leaves out spin–orbit coupling, which is strong on Rh, and can change or remove the moments, and with them the order and any gap."]}, "run_times": {"this_calculation": ["r²SCAN+U single point with band energies, 32 runs (10 atoms, 1,024 k-points, spin-polarised): from 16 s (bands at 59 k-points) to 66 s (bands at 848 k-points) on 16 vCPUs (AMD EPYC), summing to 18 min.", "BoltzTraP2, band interpolation and Boltzmann transport, 5 runs (10 atoms, 3 bands): from 3 s (59 irreducible k-points) to 42 s (2,393 irreducible k-points) on 4 vCPUs (AMD EPYC), summing to 59 s.", "BoltzTraP2, band interpolation and Boltzmann transport, 2 runs (10 atoms, 3 bands): 3.7 min (6,780 irreducible k-points) and 17 min (13,950 irreducible k-points) on 32 vCPUs.", "Together these used 16 vCPU-hours."]}}